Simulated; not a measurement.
{"formula": "KH2PO3S", "space_group": "Cm", "property": "band gap", "method": {"name": "HSE06, without phonons or spin–orbit coupling, but for the values that name the coupling", "program": "dft"}, "notes": ["HSE06's band edges were sought on its k-mesh, at points where the ground state's bands lie at or near their edges, and where its own levels pointed to a narrower gap. So a place that symmetry doesn't fix is usually taken from those bands, and is only rough.", "Coordinates of k are in the reciprocal axes of the conventional cell."], "structure": {"cell": {"a": 6.51, "b": 6.311, "c": 5.925, "beta": 109.51}, "sites": [["K", "2a", 0, 0, 0], ["H", "4b", 0.1734, 0.1906, 0.5808], ["P", "2a", 0.5003, 0, 0.5001], ["O", "2a", 0.2612, 0, 0.4854], ["O", "4b", 0.1133, 0.305, 0.6627], ["S", "2a", 0.5461, 0, 0.1871]], "relaxed_in": "r²SCAN", "starting_structure": "a measured one from the Crystallography Open Database"}, "values": {"band_gap_eV": 6.0, "gap_type": "indirect", "valence_top_at": "near k = (0, 0.24, 0.5)", "conduction_bottom_at": "Γ", "least_direct_gap_eV": 6.05, "least_direct_gap_at": "Γ", "band_gap_with_spin_orbit_eV": 5.98}, "ground_state": {"method": "r²SCAN", "program": "dft", "energy_above_hull_meV_per_atom": 0, "band_gap_eV": 5.28, "magnetic_order": "none"}, "notes_on_the_results": {"notes": ["The gap with spin–orbit coupling is HSE06's, less the 0.02 eV that the coupling takes from the gap in r²SCAN on this structure."], "on_the_method": {"known_error": "In our tests on crystals other than halides to which it gave 4 to 6 eV, HSE06 missed 14 measured band gaps by 0.4 eV on average, nearly always too narrow, and 28 edges of absorption by as much, either way."}}, "run_times": {"this_property": ["HSE06 single point with band energies (8 atoms, 45 k-points, bands at 6 k-points): 15 s on 16 vCPUs (AMD EPYC).", "r²SCAN+SOC single point with band energies (8 atoms, 100 k-points, with a search for the band edges over many further k-points): 14 s on 16 vCPUs (AMD EPYC).", "Together these used 7.7 vCPU-minutes.", "Of these, the runs added for a study of the band edges with spin–orbit coupling (methods run: r²SCAN+SOC) used 3.7 vCPU-minutes.", "A calculation may also rest on runs that weren't added for it."]}}